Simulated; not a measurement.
{"formula": "TeSe", "space_group": "P1", "property": "spin–orbit splittings at the band edges", "method": {"name": "r²SCAN with spin–orbit coupling", "program": "dft", "known_error": "In our tests on 11 semiconductors with no atom heavier than tellurium, r²SCAN's split-off energies were typically 5% under the measured ones (in Carrier and Wei, arXiv:cond-mat/0403409), while its gaps are usually too narrow, and its spin splittings have had only one test against measurement (Sakano et al., arXiv:1205.3005)."}, "notes": ["The bands, and so the gap, were made self-consistent with spin–orbit coupling, with no atom moved.", "Coordinates of k are in the reciprocal axes of the conventional cell.", "The remaining notes are on the crystal's structure and ground state.", "Without spin–orbit coupling, a narrow gap in r²SCAN+rVV10 of a compound of Sb, Te, Hg or Tl can be too wide as well as too narrow.", "With spin–orbit coupling a gap in r²SCAN+rVV10 is usually too narrow, so it needn't be nearer the real one than the gap without."], "structure": {"cell": {"a": 4.314, "b": 4.361, "c": 10.986, "alpha": 89.07, "beta": 89.46, "gamma": 61.12}, "sites": [["Te", "1a", 0, 0, 0], ["Te", "1a", 0.0043, 0.9924, 0.5149], ["Te", "1a", 0.7362, 0.7229, 0.336], ["Se", "1a", 0.5047, 0.2229, 0.1666], ["Se", "1a", 0.504, 0.23, 0.6816], ["Se", "1a", 0.7339, 0.7725, 0.8357]], "relaxed_in": "r²SCAN+rVV10", "starting_structure": "a calculated one from the Materials Project"}, "values": {"r²SCAN_gap_without_the_coupling_eV": 0.66, "r²SCAN_gap_with_the_coupling_eV": 0.53, "valence_top_at": "near k = (0.28, −0.33, 0.12)", "conduction_bottom_at": "near k = (0.33, −0.33, 0)", "valence_spin_splitting_meV": 220, "conduction_spin_splitting_meV": 20}, "measured": ["Measured on Se0.5Te0.5 (alloy, P3121): optical gap 0.75 eV (approximate, nominal composition, optical absorption)."], "ground_state": {"method": "r²SCAN+rVV10", "program": "dft", "energy_above_hull_meV_per_atom": 2, "magnetic_order": "none"}, "notes_on_the_results": {"notes": ["Without the coupling, neither edge is a threefold level that lies clear of the other bands, so no split-off energy is given.", "Spins at the valence edge: the band's two branches lie 216 meV apart, with their spins roughly along [3 −1 −2]. The edge is a valley away from the k-points at which time reversal makes them meet, so it has no linear coefficient. Of such points the band comes nearest to the edge at the zone-boundary point k = (0, 0.5, 0), 207 meV lower, near which its branches part by 2αk, with α of 0.26 eV Å roughly along [3 −1 3], 0.09 roughly along [2 −3 0], and next to nothing at right angles to both.", "Spins at the conduction edge: the band's two branches lie 20 meV apart, with their spins roughly along [3 −3 1]. The edge is a valley away from the k-points at which time reversal makes them meet, so it has no linear coefficient. Of such points the band comes nearest to the edge at Γ, 152 meV higher, near which its branches part by 2αk, with α of 0.89 eV Å roughly along [2 3 −1], 0.24 roughly along [1 −1 0], and next to nothing at right angles to both."]}, "run_times": {"this_property": ["r²SCAN single point, 2 runs (6 atoms): 10 s (50 k-points) and 26 s (252 k-points) on 4 vCPUs (Intel Xeon).", "r²SCAN single point with band energies, 4 runs (6 atoms, 140 k-points): from 14 s (bands at 15 k-points) to 56 s (bands at 370 k-points) on 4 vCPUs, summing to 2.0 min.", "r²SCAN single point with band energies (6 atoms, 140 k-points, bands at 15 k-points): 5 s on 16 vCPUs (AMD EPYC).", "r²SCAN+SOC single point with band energies (6 atoms, 96 k-points, with a search for the band edges over many further k-points): 42 s on 16 vCPUs (AMD EPYC).", "Together these used 23 vCPU-minutes."]}}